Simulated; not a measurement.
{"formula": "CuAlAsO", "space_group": "P4/nmm", "property": "orbital make-up of the electronic states", "method": {"name": "r²SCAN, with Löwdin's projections of the states", "program": "our DFT code", "known_error": "In our tests on 61 crystals, our DFT code and VASP agreed within 0.05 eV on a centre and 1 point on a share nine times in ten, but another choice of orbitals often changes a share by 10 to 60% of itself, and typically moves a centre by 0.1 eV, or by 0.3 for an early metal's d and 0.7 for a metal's p."}, "notes": ["Our DFT code projects the states on free atoms' orbitals, made orthogonal by Löwdin's method, and our own script averages over energy, so counts and shares are approximate.", "A shell's centre is the mean energy of the middle 80% of its filled states, over all its element's atoms, and its marks are the means around their 10% and 90% points. Its count includes its share of the bonds, so a formally empty shell has one too.", "Energies are from the Fermi level, and states are counted down to −12 eV, or −17 for As 4s. A shell may have gaps between its marks, so its centre is a mean and needn't be a level. Weight in a distant band can pull a mark far out, and the centre too.", "Densities of states are of both spins, and are converged to about 5%, except beside narrow peaks and in dips. Those at the Fermi level are averaged over about 0.1 eV, so beside a steep edge they take in its tail.", "The rest of the states lies in shells that aren't named, such as most elements' outer s, or in no orbital, as between the atoms. Most metals' empty p shells aren't projected on, so their neighbours' counts and shares take in part of that weight."], "caution": "Some of these results are doubtful; see the notes after them.", "structure": {"origin_choice": 2, "cell": {"a": 3.447, "c": 9.11}, "sites": [["Cu", "2a", 0.75, 0.25, 0], ["Al", "2c", 0.25, 0.25, 0.4102], ["As", "2c", 0.25, 0.25, 0.8041], ["O", "2b", 0.75, 0.25, 0.5]], "relaxed_in": "r²SCAN", "starting_structure": "a calculated one from the Open Quantum Materials Database"}, "values": {"filled_shells": {"Cu 3d": {"electrons_per_atom": 9.7, "centre_eV": -3.31, "lower_mark_eV": -4.7, "upper_mark_eV": -1.9}, "Al 3p": {"electrons_per_atom": 0.9, "centre_eV": -6.17, "lower_mark_eV": -10.8, "upper_mark_eV": -1.3}, "As 4s": {"electrons_per_atom": 1.7, "centre_eV": -10.89, "lower_mark_eV": -12.4, "upper_mark_eV": -4.4}, "As 4p": {"electrons_per_atom": 3.8, "centre_eV": -3.18, "lower_mark_eV": -6.2, "upper_mark_eV": -0.7}, "O 2p": {"electrons_per_atom": 5.1, "centre_eV": -6.82, "lower_mark_eV": -9.6, "upper_mark_eV": -4.3}}, "states_at_the_fermi_level_per_eV_per_atom": 0.18, "mean_states_per_eV_per_atom_in_ranges_from_the_fermi_level": {"−1.5 to 0 eV": 0.34, "−0.3 to 0 eV": 0.19, "0 to 0.3 eV": 0.21, "0 to 1.5 eV": 0.27}, "shares_at_the_fermi_level_percent": {"As 4p": 59, "Cu 3d": 16, "Al 3p": 8, "As 4s": 3, "O 2p": 2, "the rest": 12}, "states_at_the_fermi_level_per_eV_per_atom_of_its_element": {"Cu 3d": 0.12, "Al 3p": 0.06, "As 4s": 0.025, "As 4p": 0.43, "O 2p": 0.013}}, "ground_state": {"method": "r²SCAN", "program": "our DFT code", "energy_above_hull_meV_per_atom": 416, "magnetic_order": "none"}, "notes_on_the_results": {"notes": ["What a shell has below the lowest energy that is counted, as in the 2s bands of N, O and F, is left out, so its count can be short. That limit may run through a band here, so the marks and centres of Al 3p may depend on it.", "Within 1.5 eV of the Fermi level the density of states, per eV and atom and averaged over about 0.1 eV, is highest (0.61) at −1.00 eV. Within 1.5 eV of the Fermi level it is lowest (0.18) at −0.05 eV."]}, "run_times": {"this_property": ["Our DFT code, r²SCAN single point with density of states (8 atoms, 400 k-points, 2,888-point k-mesh for the density of states): 9 s on 16 vCPUs (AMD EPYC)."]}}